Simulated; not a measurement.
{"formula": "PbHgCl4", "space_group": "C2/c", "property": "electric field gradients and quadrupole couplings", "method": {"name": "r²SCAN+rVV10", "program": "dft", "known_error": "These runs use's own PAW data, which differ from the ground state's."}, "notes": ["The gradients are for atoms at rest. Vzz is the tensor's principal value of largest size. A coupling is the size of eQVzz/h, for the isotope's tabulated quadrupole moment Q (Stone, IAEA, INDC(NDS)-0833, 2021). A site's number counts its element's sites in the structure's order.", "Spin–orbit coupling is left out, which can move the gradients at and beside Pb and Hg. In our tests it moved some heavy elements' by next to nothing, and Bi's in Bi₂Se₃ by over half.", "We haven't compared a gradient at Pb and Hg with measurement, so the known error doesn't cover it.", "The remaining notes are on the crystal's structure and ground state.", "Without spin–orbit coupling, the gap in r²SCAN+rVV10 of a halide of Tl or Pb is typically about 10% too narrow.", "With spin–orbit coupling a gap in r²SCAN+rVV10 is usually too narrow, so it needn't be nearer the real one than the gap without."], "caution": "Some of these results are doubtful; see the notes after them.", "structure": {"cell": {"a": 9.288, "b": 14.302, "c": 6.691, "beta": 132.94}, "sites": [["Pb", "4e", 0, 0.1391, 0.25], ["Hg", "4e", 0, 0.5982, 0.25], ["Cl", "8f", 0.1672, 0.2869, 0.6555], ["Cl", "8f", 0.2309, 0.0364, 0.7875]], "relaxed_in": "r²SCAN+rVV10", "starting_structure": "a calculated one from the Alexandria database"}, "values": {"sites": {"Pb": {"Vzz_1e21_V_per_m2": 4.05, "asymmetry": 0.88}, "Hg": {"Vzz_1e21_V_per_m2": -20.9, "asymmetry": 0.1, "Vzz_axis": "at 21° to its shortest bond (to Cl)", "isotope": "201Hg", "quadrupole_coupling_size_MHz": 196, "highest_NQR_line_MHz": 98.0}, "Cl1": {"Vzz_1e21_V_per_m2": -9.63, "asymmetry": 0.97, "isotope": "35Cl", "quadrupole_coupling_size_MHz": 19.0, "highest_NQR_line_MHz": 10.9}, "Cl2": {"Vzz_1e21_V_per_m2": 14.7, "asymmetry": 0.31, "isotope": "35Cl", "quadrupole_coupling_size_MHz": 29.1, "highest_NQR_line_MHz": 14.8}}}, "ground_state": {"method": "r²SCAN+rVV10", "program": "dft", "energy_above_hull_meV_per_atom": 27, "magnetic_order": "none"}, "notes_on_the_results": {"notes": ["Where the asymmetry is near 1, Vzz's sign and axis say little.", "The remaining notes are on the crystal's structure and ground state.", "The crystal's strongest bonds, judged by their lengths, formed layers before its relaxation, and now form a three-dimensional network."]}, "run_times": {"this_property": ["r²SCAN+rVV10 single point with electric field gradients (12 atoms, 128 k-points): 26 s on 4 vCPUs (Intel Xeon)."]}}